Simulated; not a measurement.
{"formula": "Ca2CrF6", "space_group": "P4_2/mnm", "property": "relaxed structure and formation energy", "method": {"name": "r²SCAN+U (U = 1 eV on Cr)", "program": "dft", "known_error": "On oxides and halides with a U in our tests, it missed measured formation enthalpies by 0.03 eV per atom and volumes by 1% on average. Its competing phases and elements may have used any of our builds. Put on one zero, their energies agreed within 0.13 meV per atom in nine of ten, but about one magnetic run in fifty ended in another state."}, "notes": ["A learned potential took the relaxation's first steps, and DFT finished it. No distortion of lower symmetry was looked for, except any that an order of spins or orbitals brings, so the crystal may be unstable against one.", "The hull is built from a list of measured and predicted phases of these elements, in the same method. Most of those were relaxed by a learned potential and then loosely by DFT, which in a few left the potential's cell as it was.", "The energies of the metals with a U, and of O₂, F₂ and Cl₂, each have a shift that is fitted to measured formation enthalpies.", "In our tests on fluorides of Cr and Co, the method favoured the metal's higher valence by about 0.2 eV per metal atom, which bears on the energy above the hull.", "A label such as F1 counts that element's sites, in the structure's order.", "The formation energy is relative to fcc Ca, Cr's fitted energy and F₂'s fitted energy.", "Our list of phases has no other structure of this formula, so none was compared.", "In our tests on five chlorides and bromides, the gap in r²SCAN with a U was up to 1.5 eV too narrow. We have tested no fluoride, whose gap may be several eV too narrow.", "r²SCAN+U can choose the wrong magnetic order, or give one to a crystal that really has none."], "caution": "Some of these results are doubtful; see the notes after them.", "structure": {"cell": {"a": 4.987, "c": 10.617}, "sites": [["Ca", "4e", 0, 0, 0.3344], ["Cr", "2a", 0, 0, 0], ["F", "4f", 0.285, 0.285, 0], ["F", "8j", 0.3125, 0.3125, 0.3369]], "relaxed_in": "r²SCAN+U (U = 1 eV on Cr)", "before_relaxation": {"source": "a calculated one from the Alexandria database", "space_group": "P4_2/mnm", "cell": {"a": 5.074, "c": 10.699}, "sites": [["Ca", "4e", 0, 0, 0.3339], ["Cr", "2a", 0, 0, 0], ["F", "4f", 0.2868, 0.2868, 0], ["F", "8j", 0.3112, 0.3112, 0.3368]]}}, "values": {"formation_energy_eV_per_atom": -3.655, "energy_above_hull_meV_per_atom": 98, "band_gap_eV": 1.82, "gap_is_direct": true, "least_direct_gap_eV": 1.82, "density_g_per_cm3": 3.1, "volume_Å3_per_atom": 14.67, "magnetic_order": "ferromagnetic", "kind_of_order_is_decided_in_this_method": false, "net_moment_μB_per_formula_unit": 4.0, "dimensions_of_bonding": 3, "is_polar": false, "nearest_neighbours_Å": {"Cr–F": 2.01, "Ca–F": 2.2}, "neighbours": {"Ca": "6 F (2 at 2.20, 2 at 2.25 and 2 at 2.32 Å) [CaF₆ octahedron, angles 72 to 103°]", "Cr": "6 F (2 at 2.01 and 4 at 2.18 Å) [CrF₆ octahedron, angles 75 to 105°]", "F1": "1 Cr at 2.01 Å and 2 Ca at 2.32 Å", "F2": "1 Cr at 2.18 Å and 2 Ca at 2.20 and 2.25 Å"}, "shortest_distances_of_other_pairs_Å": {"Ca–Ca": 3.52, "Ca–Cr": 3.55}, "lowest_mixture_of_other_formulas": [{"formula": "CaCrF4", "space_group": "I4/mcm", "share_of_atoms": 0.667, "formation_energy_eV_per_atom": -3.5, "structure_is_from": "the Materials Project"}, {"formula": "CaF2", "space_group": "Fm-3m", "share_of_atoms": 0.333, "formation_energy_eV_per_atom": -4.259, "structure_is_from": "the Materials Project"}], "energy_above_that_mixture_meV_per_atom": 98}, "notes_on_the_results": {"notes": ["The lowest orders that were compared lie within 1 meV per magnetic atom of each other, so in this method the crystal would order only below about 10 K, if at all, unless other pairs of spins couple more strongly.", "Through its 6 F, Ca shares edges with 1 Ca and 1 Cr, and corners with 4 Ca (Ca–F–Ca 125°) and 4 Cr. Through its 6 F, Cr shares edges with 2 Ca, and corners with 8 Ca.", "The magnetic order is undecided, since the lowest states are too close to rank with confidence.", "The gap depends on the order: in r²SCAN+U and on the same k-points, another state, with opposed spins and no net moment, has a gap that is 0.06 eV wider.", "Occupations of the d shells' natural orbitals, out of 1 for each spin, with U = 1 eV on Cr: Cr, majority 0.99, 0.98 × 3, 0.15 and minority 0.11, 0.07, 0.04 × 2, 0.03.", "The electrons with a U may settle in several states, and this is the lowest that a search found in this cell.", "The band gap is direct, at Γ. Both edges of the gap belong to the majority spin. The valence bands are as high at Z, to within 0.01 eV."]}, "run_times": {"relaxation_and_ground_state": ["The learned potential PET-OMat, first guess at the structure, which DFT may not use (18 atoms): 7 s on 4 vCPUs (AMD EPYC).", "r²SCAN+U single point, 8 runs (18 atoms, spin-polarised): from 9 s (18 k-points, light settings) to 31 s (144 k-points) on 4 vCPUs (AMD EPYC), summing to 2.2 min.", "r²SCAN+U single point, 5 runs (spin-polarised): from 14 s (36 atoms, 32 k-points, light settings) to 33 s (36 atoms, 72 k-points) on 16 vCPUs (AMD EPYC), summing to 97 s.", "r²SCAN+U search for the lowest filling of the orbitals, 2 runs (18 atoms, 8 k-points, spin-polarised, light settings): 8 to 9 s each on 4 vCPUs (AMD EPYC).", "r²SCAN+U relaxation (18 atoms, 75 k-points, spin-polarised, 6 steps): 14 s on 16 vCPUs (AMD EPYC).", "r²SCAN+U single point with band energies, 2 runs (18 atoms, 144 k-points, spin-polarised): 13 s (bands at 8 k-points) and 23 s (bands at 46 k-points) on 16 vCPUs (AMD EPYC).", "Together these used 50 vCPU-minutes."]}}